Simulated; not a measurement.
{"formula": "CuZn2AlSe4", "space_group": "I-42m", "property": "shifts of the vibrations at Γ with pressure", "method": {"name": "harmonic modes at Γ, from force constants by perturbation theory in r²SCAN, in cells with 2% less and more volume, with the shape and atoms relaxed", "program": "The DFT code, with our own scripts for the modes and their slopes", "known_error": "In our tests on 14 insulators without moments, half of 62 measured slopes, all under 10 cm⁻¹ per GPa, were met within 0.4, and nine in ten within 1.1."}, "notes": ["A Grüneisen parameter is −d ln ν/d ln V, and a slope is that times the frequency over the bulk modulus, both at zero pressure and 0 K.", "In our tests, two codes' Grüneisen parameters differed by up to 0.15 for lines above 170 cm⁻¹, and mostly by up to 0.4 for those from 90 to 150, and none under 90 was compared. For a line near 90 cm⁻¹ that pressure softens fast, they were −5.9 and −4.4.", "Polar modes are taken at their transverse frequencies.", "The remaining notes are on the crystal's structure and ground state.", "r²SCAN puts Cu's and Ag's filled d levels too high, so such a compound's gap is typically 0.6 to 1.1 eV too narrow, and can close."], "structure": {"cell": {"a": 5.633, "c": 11.182}, "sites": [["Cu", "2a", 0, 0, 0], ["Zn", "4d", 0, 0.5, 0.25], ["Al", "2b", 0, 0, 0.5], ["Se", "8i", 0.2485, 0.2485, 0.3781]], "relaxed_in": "r²SCAN", "starting_structure": "a calculated one, made by putting other elements into a structure from the Materials Project or the Crystallography Open Database and relaxing it with the learned potential PET-OMat"}, "values": {"highest_mode_slope_cm-1_per_GPa": 6.5, "highest_mode_gruneisen_parameter": 1.27, "least_gruneisen_parameter_of_modes_from_50_cm-1": -1.0, "modes": [{"frequency_cm-1": 68, "symmetry": "E", "allowed_in": "Raman and infrared", "gruneisen_parameter": -1.0, "slope_cm-1_per_GPa": -1.0, "kinetic_energy_and_motion": "Se 37%, Cu 35%, Zn 27%"}, {"frequency_cm-1": 83, "symmetry": "B1", "allowed_in": "Raman", "gruneisen_parameter": -0.1, "slope_cm-1_per_GPa": -0.1, "kinetic_energy_and_motion": "Zn 70%, Se 30%"}, {"frequency_cm-1": 94, "symmetry": "B2", "allowed_in": "Raman and infrared", "gruneisen_parameter": 0.6, "slope_cm-1_per_GPa": 0.8, "kinetic_energy_and_motion": "Cu 57%, Se 31%"}, {"frequency_cm-1": 105, "symmetry": "E", "allowed_in": "Raman and infrared", "gruneisen_parameter": -0.3, "slope_cm-1_per_GPa": -0.5, "kinetic_energy_and_motion": "Se 48%, Zn 41%"}, {"frequency_cm-1": 161, "symmetry": "E", "allowed_in": "Raman and infrared", "gruneisen_parameter": 2.3, "slope_cm-1_per_GPa": 5.4, "kinetic_energy_and_motion": "Cu 47%, Se 26%, Zn 25%; stretches Cu–Se"}, {"frequency_cm-1": 180, "symmetry": "A2", "allowed_in": "neither Raman nor infrared", "gruneisen_parameter": 1.39, "slope_cm-1_per_GPa": 3.7, "kinetic_energy_and_motion": "Se 100%"}, {"frequency_cm-1": 181, "symmetry": "A1", "allowed_in": "Raman", "gruneisen_parameter": 1.57, "slope_cm-1_per_GPa": 4.1, "kinetic_energy_and_motion": "Se 100%"}, {"frequency_cm-1": 185, "symmetry": "B2", "allowed_in": "Raman and infrared", "gruneisen_parameter": 1.88, "slope_cm-1_per_GPa": 5.1, "kinetic_energy_and_motion": "Se 63%, Cu 30%; stretches Cu–Se"}, {"frequency_cm-1": 204, "symmetry": "B2", "allowed_in": "Raman and infrared", "gruneisen_parameter": 1.61, "slope_cm-1_per_GPa": 4.8, "kinetic_energy_and_motion": "Zn 68%, Se 31%"}, {"frequency_cm-1": 206, "symmetry": "E", "allowed_in": "Raman and infrared", "gruneisen_parameter": 1.98, "slope_cm-1_per_GPa": 6.0, "kinetic_energy_and_motion": "Se 55%, Zn 41%"}, {"frequency_cm-1": 206, "symmetry": "A1", "allowed_in": "Raman", "gruneisen_parameter": 1.18, "slope_cm-1_per_GPa": 3.5, "kinetic_energy_and_motion": "Se 100%"}, {"frequency_cm-1": 209, "symmetry": "E", "allowed_in": "Raman and infrared", "gruneisen_parameter": 1.92, "slope_cm-1_per_GPa": 5.8, "kinetic_energy_and_motion": "Se 58%, Zn 42%"}, {"frequency_cm-1": 226, "symmetry": "B1", "allowed_in": "Raman", "gruneisen_parameter": 1.86, "slope_cm-1_per_GPa": 6.1, "kinetic_energy_and_motion": "Se 70%, Zn 30%"}, {"frequency_cm-1": 350, "symmetry": "B2", "allowed_in": "Raman and infrared", "gruneisen_parameter": 1.25, "slope_cm-1_per_GPa": 6.4, "kinetic_energy_and_motion": "Al 82%, Se 17%; stretches Al–Se"}, {"frequency_cm-1": 350, "symmetry": "E", "allowed_in": "Raman and infrared", "gruneisen_parameter": 1.27, "slope_cm-1_per_GPa": 6.5, "kinetic_energy_and_motion": "Al 82%, Se 17%; stretches Al–Se"}], "bulk_modulus_GPa": 68, "percent_change_of_axes_for_1_percent_of_volume": {"a": 0.34, "c": 0.31}}, "ground_state": {"method": "r²SCAN", "program": "dft", "energy_above_hull_meV_per_atom": 0, "magnetic_order": "none"}, "notes_on_the_results": {"notes": ["A separate calculation of its harmonic spectrum, by frozen waves, found no imaginary mode at its own wavevectors."]}, "run_times": {"this_property": ["r²SCAN relaxation in a fixed cell, 5 runs (8 atoms, 245 k-points): from 17 s (1 step) to 37 s (3 steps) on 4 vCPUs (AMD EPYC), summing to 2.0 min.", "r²SCAN DFPT Γ-point phonons with their ground state, 3 runs (8 atoms, 147 k-points): 24 to 31 s each on 16 vCPUs (AMD EPYC), summing to 80 s.", "Together these used 29 vCPU-minutes."]}}